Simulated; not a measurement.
{"property": "core-level binding energies and their shifts (XPS)", "surface": "bare C54-TiSi₂(001)", "species": "SO2 (sulfur dioxide), adsorbed whole. 1 of its O is bonded to 1 Ti of the surface; 1 of its O is bonded to 1 Si and 1 Ti of the surface; its S is bonded to 1 Si of the surface.", "structure_from": "r²SCAN+rVV10 in our DFT code relaxed it, after a search with a learned potential. It's the lowest structure found in which the adsorbate stays whole, but the search also met a lower product of a reaction. In that functional it lies at -3.45 eV from the clean slab and the free adsorbate.", "series": ["Core levels after adsorption of SO2 on bare silicides and aluminides, changing the compound"], "slab": "The slab was cut from the bulk crystal, with 4 atomic layers. The lowest 2 are held at the bulk's places. Here its cell has 32 Ti, 64 Si, 2 O and S in all, on 1.57 nm², which makes 0.64 of the added species per nm². This four-layer slab takes a slight (2×1) distortion, which is calculated and not a measured one. The clean face is metastable, as a rearranged form of a slab of 96 atoms lies about 1.1 eV lower in r²SCAN+rVV10.", "definition": "A binding energy is the energy that takes one electron out of that atom's core shell, with the other electrons relaxed and the nuclei held, as in the main line of an X-ray photoelectron spectrum (XPS). It counts from the Fermi level. For a shift from a gas, the clean face's work function is added. A shift is this line less the other, so that a positive one is a higher binding energy. Its initial-state part is the change in the depth of the shell's Kohn–Sham level without a hole, and its final-state part is the rest, which is negative where the hole is better screened. Satellites, multiplets and vibrations are left out.", "method": "Plane-wave PAW DFT in VASP 6.6.1, in r²SCAN, RPBE and PBEsol, all on that one structure, with a cutoff of 450 eV, real-space projectors, Gaussian smearing of 0.15 eV, a Γ-centred 3×3 mesh, and the Coulomb kernel cut off across the vacuum. The PAW files are Ti_sv, Si_GW, O and S_GW. Each energy is the difference of two self-consistent total energies, with and without the hole (ΔSCF). The hole is spherical and has no spin, and the rest of the core is frozen. The runs have no spin. The electron goes to the Fermi level. Our own classical correction, for a charge and its mirror image with the calculated dipole, takes out the repulsion of the hole's periodic images. Charges are Bader's, from critic2, and count the hole's own. They're only a rough guide to a shift, since a hole makes its atom's basin swell, and the border between two atoms of one element moves easily. So a species' gain of Bader electrons overstates what the hole draws from the slab, most of all where its atom is bonded to the surface. A bond here is a distance within about 0.4 Å of the sum of two covalent radii.", "scale": "The calculation gives only differences, so each functional is made to match one measured line of each element, which no shift depends on: S 2p3/2 at 170.2 eV in H2S gas (as given by Jolly, 1980); O 1s at 539.9 eV in H2O gas (as given by Ozaki et al., 2016); Ti 2p3/2 at 453.8 eV from the Fermi level in titanium (as given by the X-Ray Data Booklet); Si 2p3/2 at 107.1 eV in SiH4 gas (our estimate from the 107.3 eV that Ozaki et al., 2016 give for Si 2p, which we take for the doublet's centre).", "known_errors": "Our lab check was on faces of metals, clean and with atoms or small molecules. r²SCAN missed 19 measured shifts of the substrate's own top atoms by 0.07 eV on average, or 20% of their mean size (RPBE by 0.06 eV and PBEsol by 0.06 eV), and by 0.1 at most, and had the right sign in 15 of the 15 of 0.2 eV or more. It missed 34 binding energies by 0.20 eV on average, or 0.05% (RPBE by 0.26 eV and PBEsol by 0.27 eV), and by 0.7 at most. In a change of those from one species or surface to another it missed by 0.29 eV, or 23% of the changes' mean size. That met our own marks. It had no case like this one, with such a species on this sort of substrate, so these values' errors may be larger. The scale of Ti is set in a metallic crystal, and carries over to other materials less well. On such scales r²SCAN's binding energies of gases were off from measurements by -0.1 to +0.1 eV for Sn, -1.2 to -0.3 eV for Ti, -1.1 to -0.3 eV for Cr, +0.3 to +0.4 eV for Fe and +0.2 to +0.9 eV for Co (at most 0.3%), and no other element was tested. A distance between such a line and another element's has that error too, and shifts between like compounds should be surer. On the molecules by which we chose the PAW files, r²SCAN's shifts differed on average from those of all-electron PySCF, whose whole core relaxes, by 0.29 eV for S (6%; 6 molecules; 0.05 eV in the final-state part alone), 0.03 eV for O (2%; 8 molecules; 0.05 eV in the final-state part alone), 0.09 eV for Ti (3%; 3 molecules; 0.10 eV in the final-state part alone) and 0.18 eV for Si (7%; 6 molecules; 0.11 eV in the final-state part alone). In tests on Al, Cu or Ru, a line moved by 0.02 eV on average and 0.07 at most with the holes twice as far apart, at the same coverage (6 holes, in PBEsol); by 0.01 eV on average and 0.02 at most with a finer k-mesh (6 holes, in PBEsol); by 0.04 eV on average and 0.14 at most with a cutoff of 600 eV and exact projectors (6 holes, in r²SCAN). At the top of a tall species the holes' distance moved one by 0.11 eV. No thicker slab of a metal was tested. No shift of a surface species from a free molecule was checked against measurements, and such a one also has the error of the face's vacuum level. The lines are for this coverage, and include the field of the species in the other cells. In three PBEsol tests outside metals, a quarter of the coverage moved a line by 0.14 to 0.37 eV, or 14 to 27% of the species' change to the vacuum level. A line also depends on its structure: bonds 0.02 Å shorter moved one molecule's Hf 4f by 0.22 eV.", "substrate": {"about": "Its own lines are of a hole in a supercell of 108 atoms of the bulk crystal, at the slab's calculated lattice. The scales' crystals have lattices of their own, so even a pure metal's line can differ a little from the one that sets its scale.", "binding_energy_eV": {"Ti 2p3/2": {"r²SCAN": 453.35, "RPBE": 453.39, "PBEsol": 453.36}, "Si 2p3/2": {"r²SCAN": 98.97, "RPBE": 99.08, "PBEsol": 99.16}}, "clean_face's_work_function_eV": {"r²SCAN": 3.76, "RPBE": 3.66, "PBEsol": 3.84}, "work_function_with_the_species_in_r²SCAN_eV": 3.94}, "lines": [{"line": "S 2p3/2", "atom": "S1", "which_is": "S in SO2, bonded to 2 O, and to Si of the surface", "atoms_like_it_with_itself": 1, "bond_lengths_ang": {"O": [1.55, 1.65], "surface Si": [2.34]}, "height_over_the_clean_face's_outermost_heavy_atom_ang": 2.0, "binding_energy_eV": {"r²SCAN": 165.2, "RPBE": 165.05, "PBEsol": 165.06}, "shifts": [{"from": "free SO2's S bonded to 2 O", "eV": {"r²SCAN": -5.79, "RPBE": -5.73, "PBEsol": -5.63}, "initial-state_part_in_r²SCAN_eV": -1.46, "final-state_part_in_r²SCAN_eV": -4.33}], "in_r²SCAN": {"bader_charge_without_and_with_the_hole_e": [1.11, 0.74], "species'_gain_of_bader_electrons_with_the_hole": 0.76, "correction_for_the_hole's_images_already_included_eV": 0.0}}, {"line": "O 1s", "atom": "O2", "which_is": "O in SO2, bonded to S, and to Si and Ti of the surface", "atoms_like_it_with_itself": 1, "bond_lengths_ang": {"S": [1.65], "surface Si": [1.88], "surface Ti": [2.33]}, "height_over_the_clean_face's_outermost_heavy_atom_ang": 1.5, "binding_energy_eV": {"r²SCAN": 532.04, "RPBE": 531.92, "PBEsol": 532.09}, "shifts": [{"from": "free SO2's O bonded to S", "eV": {"r²SCAN": -4.07, "RPBE": -4.16, "PBEsol": -4.01}, "initial-state_part_in_r²SCAN_eV": -0.32, "final-state_part_in_r²SCAN_eV": -3.75}], "in_r²SCAN": {"bader_charge_without_and_with_the_hole_e": [-1.35, -0.85], "species'_gain_of_bader_electrons_with_the_hole": 0.58, "correction_for_the_hole's_images_already_included_eV": 0.0}}, {"line": "O 1s", "atom": "O3", "which_is": "O in SO2, bonded to S, and to Ti of the surface", "atoms_like_it_with_itself": 1, "bond_lengths_ang": {"S": [1.55], "surface Ti": [2.03]}, "height_over_the_clean_face's_outermost_heavy_atom_ang": 2.0, "binding_energy_eV": {"r²SCAN": 531.58, "RPBE": 531.48, "PBEsol": 531.64}, "shifts": [{"from": "free SO2's O bonded to S", "eV": {"r²SCAN": -4.53, "RPBE": -4.6, "PBEsol": -4.45}, "initial-state_part_in_r²SCAN_eV": -1.05, "final-state_part_in_r²SCAN_eV": -3.48}], "in_r²SCAN": {"bader_charge_without_and_with_the_hole_e": [-1.25, -0.78], "species'_gain_of_bader_electrons_with_the_hole": 0.6, "correction_for_the_hole's_images_already_included_eV": -0.01}}, {"line": "Ti 2p3/2", "atom": "Ti4", "which_is": "surface Ti bonded to 8 Si, and to O of the species", "atoms_like_it_with_itself": 2, "bond_lengths_ang": {"Si": "2.55 to 2.91", "species O": [2.33]}, "height_over_the_clean_face's_outermost_heavy_atom_ang": 0.0, "binding_energy_eV": {"r²SCAN": 453.9, "RPBE": 453.9, "PBEsol": 453.87}, "shifts": [{"from": "the substrate's own line", "eV": {"r²SCAN": 0.55, "RPBE": 0.51, "PBEsol": 0.51}, "initial-state_part_in_r²SCAN_eV": 0.9, "final-state_part_in_r²SCAN_eV": -0.35}], "in_r²SCAN": {"bader_charge_without_and_with_the_hole_e": [1.28, 0.88], "range_of_the_like_atoms'_initial-state_shifts_from_this_one_eV": [0.0, 0.18], "correction_for_the_hole's_images_already_included_eV": 0.0}}, {"line": "Si 2p3/2", "atom": "Si5", "which_is": "surface Si bonded to 2 Si and 4 Ti, and to S of the species", "atoms_like_it_with_itself": 1, "bond_lengths_ang": {"Si": [2.46, 2.51], "Ti": [2.57, 2.59, 2.88, 2.91], "species S": [2.34]}, "height_over_the_clean_face's_outermost_heavy_atom_ang": 0.0, "binding_energy_eV": {"r²SCAN": 99.39, "RPBE": 99.46, "PBEsol": 99.55}, "shifts": [{"from": "the substrate's own line", "eV": {"r²SCAN": 0.42, "RPBE": 0.38, "PBEsol": 0.39}, "initial-state_part_in_r²SCAN_eV": 0.42, "final-state_part_in_r²SCAN_eV": 0.0}], "in_r²SCAN": {"bader_charge_without_and_with_the_hole_e": [-0.14, -0.83], "correction_for_the_hole's_images_already_included_eV": 0.0}}, {"line": "Si 2p3/2", "atom": "Si6", "which_is": "surface Si bonded to 3 Si and 4 Ti, and to O of the species", "atoms_like_it_with_itself": 1, "bond_lengths_ang": {"Si": [2.49, 2.56, 2.6], "Ti": [2.59, 2.59, 2.71, 2.98], "species O": [1.88]}, "height_over_the_clean_face's_outermost_heavy_atom_ang": 0.0, "binding_energy_eV": {"r²SCAN": 99.79, "RPBE": 99.84, "PBEsol": 99.91}, "shifts": [{"from": "the substrate's own line", "eV": {"r²SCAN": 0.81, "RPBE": 0.76, "PBEsol": 0.75}, "initial-state_part_in_r²SCAN_eV": 0.82, "final-state_part_in_r²SCAN_eV": -0.01}], "in_r²SCAN": {"bader_charge_without_and_with_the_hole_e": [0.07, -0.49], "correction_for_the_hole's_images_already_included_eV": 0.0}}], "agreement_of_the_functionals": {"shifts_whose_sign_they_agree_on": 6, "shifts_whose_sign_they_disagree_on": 0, "their_mean_span": "0.10 eV, or 4% of the shifts' mean size"}, "clean_face's_top_atoms'_binding_energies_in_r²SCAN_eV": ["Si bonded to 2 Si and 4 Ti, 0.1 Å deep: 99.04", "Ti bonded to 8 Si, 0.1 Å deep: 453.74", "Ti bonded to 10 Si, 2.2 Å deep: 453.35", "Ti bonded to 10 Si, 2.1 Å deep: 453.68", "Si bonded to 2 Si and 5 Ti, 2.2 Å deep: 99.11"], "structure": {"about": "In Å, with z along the outward normal. The atoms with lines are numbered, and the rest of the species and the slab's nearest atoms follow.", "cell_ang": [[12.547, 0.0, 0.0], [-1.763, 12.492, 0.0], [0.0, 0.0, 19.0]], "atoms": ["S1 0.00 0.00 0.00", "O2 0.43 1.51 -0.51", "O3 -1.55 -0.04 -0.06", "Ti4 2.18 1.43 -2.03", "Si5 0.51 -0.95 -2.07", "Si6 -0.44 2.12 -2.05", "Ti -2.27 -0.22 -1.95", "Si 0.85 -2.04 -4.25", "Si -0.89 3.21 -4.25", "Si 3.02 -1.04 -2.07", "Si 1.73 2.72 -4.19", "Si -3.00 2.27 -2.11", "Ti 1.40 -3.36 -2.13", "Ti -0.01 0.59 -4.10", "Ti -1.42 4.52 -2.12", "Si 1.27 4.08 -2.07", "Si 2.69 0.09 -4.21", "Si -1.32 -2.89 -2.05", "Si 4.07 3.35 -2.03", "Si 4.89 0.96 -2.05", "Si -1.77 -1.52 -4.17", "Ti 4.48 2.16 -4.26", "Si -2.73 1.08 -4.21"]}, "run_times": ["the ground state of a slab in VASP, in PBEsol and then RPBE and then r²SCAN (99 atoms): 2,153 s on 16 vCPUs (Intel Xeon).", "a core hole of a slab in VASP, in PBEsol and then RPBE and then r²SCAN, 6 runs (99 atoms): 2,003 to 3,623 s each on 16 vCPUs (AMD EPYC, Intel Xeon)."]}